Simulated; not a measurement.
{"formula": "Ag5Al4", "space_group": "P-1", "property": "Bader charges", "method": {"name": "r²SCAN, with Bader's analysis of the density", "program": "our DFT code", "known_error": "In our tests on over 100 crystals, our DFT code's and VASP's mean charges of an element differed by 0.01 e in the median, and by about 0.3 e at most, in perchlorates, where our DFT code's match a calculation with all the electrons."}, "notes": ["Sites are numbered by element in the order of the structure's list, and are given only where an element's atoms differ by 0.05 e or more.", "A Bader charge is not an oxidation state: in a salt it's usually smaller, and in an alloy it also counts how the atoms share the space.", "Our own script averages the atoms' charges, and gives any maximum of the density on a bond between two like atoms of a non-metal or metalloid to those atoms.", "Electrons between the atoms, as in an electride, count as an atom's unless the density has a maximum there."], "structure": {"cell": {"a": 5.041, "b": 5.027, "c": 6.948, "alpha": 96.58, "beta": 97.61, "gamma": 120.01}, "sites": [["Ag", "1a", 0, 0, 0], ["Ag", "2i", 0.1323, 0.4503, 0.3466], ["Ag", "2i", 0.3407, 0.6705, 0.9985], ["Al", "2i", 0.2167, 0.2205, 0.6716], ["Al", "2i", 0.4461, 0.1058, 0.3284]], "relaxed_in": "r²SCAN", "starting_structure": "a calculated one from the Alexandria database"}, "values": {"mean_charges_e": {"Ag": -0.57, "Al": 0.71}, "charges_of_unlike_sites_e": {"Ag1": -0.44, "Ag2": -0.74, "Ag3": -0.46}, "mean_basin_volumes_Å3": {"Ag": 19.1, "Al": 13.1}}, "ground_state": {"method": "r²SCAN", "program": "our DFT code", "energy_above_hull_meV_per_atom": 21, "magnetic_order": "none"}, "run_times": {"this_property": ["Our DFT code, r²SCAN single point with Bader charges (9 atoms, 600 k-points): 14 s on 16 vCPUs (AMD EPYC)."]}}